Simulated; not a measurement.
{"material": "amorphous Ga₀.₇Zr₀.₃O₁.₆₅ on Si", "family": "amorphous insulators on silicon, germanium and other cubic channels", "design": {"channel": "Si", "host": "Ga", "guest": "Zr", "share": 0.3, "nitrogen": 0}, "what": "one periodic stack of amorphous Ga₀.₇Zr₀.₃O₁.₆₅ and Si(001), with two interfaces", "formula": "Ga32Zr14O92Si88", "method": "A stack is periodic, with two abrupt interfaces on Si(001), and has no native oxide, interlayer, hydrogen or fixed charge. The insulator has just enough extra anions to take the electrons of the faces' cut bonds. The insulator was melted and quenched between the faces by the learned potential PET-MAD, with every mass set to 25 u, under restraints that keep the channel whole, its back bonds free of anions, the anions apart and the film unpolarised. Then r²SCAN relaxed it for up to about eight steps at one k-point, with the channel's inner planes held, and lined up the two sides by the potentials at their atoms. The insulator's edges are medians over 6 cells of the glass alone, which PET-MAD quenched and r²SCAN relaxed. They are from PBE0 with 1/ε∞ of exact exchange, in one snapshot of PET-MAD's zero-point and 300 K vibrations. The channel's edges are HSE06's at r²SCAN's lattice, with the valence edge raised as spin–orbit coupling raises r²SCAN's. The code is our DFT code, but for the channel's lattice and spin–orbit shift and the glass's ε∞, which are VASP's.", "check_against_measurements": {"summary": "This method failed its check, against internal photoemission from one group on 12 channels and photoemission from seven groups on silicon. Between channels, a change in the insulator's conduction edge over the channel's valence edge was 0.68 eV off (root mean square), where 0.5 was allowed and predicting no change gives 0.70. A change of insulator was 0.69 eV off for electrons, against 0.64, and 0.87 for holes, against 0.92. Without silica, both were about twice as far off as predicting no change. Against internal photoemission, the conduction edges of insulators other than silica lay 0.5 eV too low on silicon, on average, and 0.5 eV too high on germanium. Barriers for holes were 0.7 eV too high on average, and Al₂O₃'s and HfO₂'s on silicon 0.9 to 2.3 eV too high. Nine of the alloy channels weren't compared, SiGe among them. The channel's gap, which the barrier for electrons subtracts, is unchecked, as are the density, the permittivity and the bonds.", "properties": {}}, "caveats": ["The potential feels no long-range field, and it sets where the ions near the interface end up, and so the interface's dipole. Melting eight pairs again in r²SCAN moved their mean barriers by up to 0.7 eV, and the standard errors leave that out.", "A stack has a gap if r²SCAN gives it over 0.3 eV at its one k-point. The others are averaged in, and the mean is unsound if they are the majority.", "By our own rule, a cell is partly crystallised if its cations' strongest Bragg peak is over half a perfect crystal's. Glassy ones have 0.15 to 0.4 of it, and some lie between.", "The hybrid's gaps of these glasses can miss those of real films by about 2 eV either way. Silica's is 9.9 eV against a measured 8.9 (Afanas'ev and Stesmans, 2000)."], "this_stack": {"electron_barrier_ev": 0.168, "hole_barrier_ev": 4.017, "r2scan_gap_at_one_k_point_ev": 0.861}, "mean_of_all_stacks": {"electron_barrier_ev": 0.064, "hole_barrier_ev": 4.121, "percent_with_a_gap": 60.0}, "partly_crystallised": false, "strongest_bragg_peak_of_the_cations": 0.291, "mean_atom_of_the_channel_faces": {"bonds_to_insulator_anions": 2.0, "bonds_to_insulator_cations": 0.0, "bonds_along_the_face": 0.0, "share_with_under_four_bonds": 0.0}, "largest_force_left_ev_angstrom": 0.1, "quench_ps": 15.0, "structure_from_learned_potential": {"lattice_angstrom": [[10.88, 0.0, 0.0], [0.0, 10.88, 0.0], [0.0, 0.0, 31.318]], "sites_fractional": [["Si", 0.0208, 0.0231, 0.4342], ["Si", 0.2369, 0.2232, 0.4343], ["Si", 0.0462, 0.4974, 0.4438], ["Si", 0.2356, 0.7218, 0.4335], ["Si", 0.5302, 0.0165, 0.4317], ["Si", 0.7468, 0.214, 0.443], ["Si", 0.5233, 0.5215, 0.4276], ["Si", 0.7288, 0.7241, 0.4343], ["Si", 0.1355, 0.3708, 0.3915], ["Si", 0.3827, 0.1224, 0.3911], ["Si", 0.1264, 0.872, 0.3933], ["Si", 0.3804, 0.629, 0.3873], ["Si", 0.6394, 0.3666, 0.3953], ["Si", 0.8792, 0.1257, 0.3908], ["Si", 0.6328, 0.8709, 0.3893], ["Si", 0.8845, 0.6099, 0.3987], ["Si", 0.0012, 0.2536, 0.348], ["Si", 0.2514, 0.9977, 0.3486], ["Si", 0.9974, 0.7453, 0.3507], ["Si", 0.2521, 0.5002, 0.3469], ["Si", 0.5044, 0.2538, 0.349], ["Si", 0.7544, 0.001, 0.3471], ["Si", 0.502, 0.7561, 0.3456], ["Si", 0.7566, 0.4969, 0.3503], ["Si", 0.125, 0.125, 0.304], ["Si", 0.375, 0.375, 0.304], ["Si", 0.125, 0.625, 0.304], ["Si", 0.375, 0.875, 0.304], ["Si", 0.625, 0.125, 0.304], ["Si", 0.875, 0.375, 0.304], ["Si", 0.625, 0.625, 0.304], ["Si", 0.875, 0.875, 0.304], ["Si", 0.0, 0.0, 0.2605], ["Si", 0.25, 0.25, 0.2605], ["Si", 0.0, 0.5, 0.2605], ["Si", 0.25, 0.75, 0.2605], ["Si", 0.5, 0.0, 0.2605], ["Si", 0.75, 0.25, 0.2605], ["Si", 0.5, 0.5, 0.2605], ["Si", 0.75, 0.75, 0.2605], ["Si", 0.125, 0.375, 0.2171], ["Si", 0.375, 0.125, 0.2171], ["Si", 0.125, 0.875, 0.2171], ["Si", 0.375, 0.625, 0.2171], ["Si", 0.625, 0.375, 0.2171], ["Si", 0.875, 0.125, 0.2171], ["Si", 0.625, 0.875, 0.2171], ["Si", 0.875, 0.625, 0.2171], ["Si", 0.0, 0.25, 0.1737], ["Si", 0.25, 0.0, 0.1737], ["Si", 0.0, 0.75, 0.1737], ["Si", 0.25, 0.5, 0.1737], ["Si", 0.5, 0.25, 0.1737], ["Si", 0.75, 0.0, 0.1737], ["Si", 0.5, 0.75, 0.1737], ["Si", 0.75, 0.5, 0.1737], ["Si", 0.125, 0.125, 0.1303], ["Si", 0.375, 0.375, 0.1303], ["Si", 0.125, 0.625, 0.1303], ["Si", 0.375, 0.875, 0.1303], ["Si", 0.625, 0.125, 0.1303], ["Si", 0.875, 0.375, 0.1303], ["Si", 0.625, 0.625, 0.1303], ["Si", 0.875, 0.875, 0.1303], ["Si", 0.0009, 0.9993, 0.0866], ["Si", 0.2482, 0.2506, 0.0841], ["Si", 0.9981, 0.5017, 0.0837], ["Si", 0.2457, 0.7511, 0.0841], ["Si", 0.4973, 0.0021, 0.0855], ["Si", 0.7486, 0.2519, 0.0855], ["Si", 0.4951, 0.505, 0.0872], ["Si", 0.7528, 0.7457, 0.0872], ["Si", 0.119, 0.3757, 0.0385], ["Si", 0.3753, 0.1243, 0.0388], ["Si", 0.115, 0.8721, 0.0393], ["Si", 0.3679, 0.622, 0.0405], ["Si", 0.6224, 0.3846, 0.0444], ["Si", 0.8785, 0.1257, 0.0431], ["Si", 0.6212, 0.8659, 0.0461], ["Si", 0.871, 0.6257, 0.0389], ["Si", 0.0136, 0.229, 0.9941], ["Si", 0.2213, 0.0179, 0.9977], ["Si", 0.9714, 0.7665, 0.9913], ["Si", 0.2631, 0.4795, 0.9936], ["Si", 0.4819, 0.2832, 0.0005], ["Si", 0.7675, 0.9738, 0.0074], ["Si", 0.5145, 0.7294, 0.9995], ["Si", 0.7214, 0.5227, 0.9958], ["O", 0.2408, 0.9675, 0.9491], ["O", 0.9667, 0.257, 0.9461], ["O", 0.5369, 0.7265, 0.7274], ["Zr", 0.2574, 0.0601, 0.8956], ["O", 0.634, 0.1152, 0.4472], ["O", 0.0303, 0.5355, 0.7804], ["O", 0.6984, 0.087, 0.803], ["Ga", 0.3174, 0.4521, 0.6015], ["O", 0.4864, 0.6608, 0.8603], ["Zr", 0.0611, 0.1425, 0.8055], ["O", 0.7819, 0.602, 0.8637], ["Ga", 0.7609, 0.1843, 0.8466], ["Ga", 0.3667, 0.9054, 0.512], ["O", 0.6306, 0.8184, 0.8919], ["O", 0.7027, 0.7643, 0.5723], ["O", 0.958, 0.9827, 0.4784], ["Ga", 0.2243, 0.8754, 0.726], ["O", 0.2691, 0.1869, 0.5681], ["O", 0.8583, 0.8702, 0.9792], ["Ga", 0.98, 0.8865, 0.8417], ["O", 0.2758, 0.7724, 0.4825], ["Ga", 0.9895, 0.7274, 0.7136], ["Ga", 0.1436, 0.8025, 0.5197], ["O", 0.1376, 0.1588, 0.6456], ["O", 0.6535, 0.0798, 0.8823], ["O", 0.1162, 0.7657, 0.7528], ["Ga", 0.3877, 0.5238, 0.8499], ["O", 0.4067, 0.2877, 0.7332], ["Ga", 0.2194, 0.6116, 0.6829], ["Zr", 0.2469, 0.1834, 0.7083], ["O", 0.7016, 0.9241, 0.6448], ["O", 0.5745, 0.8696, 0.8072], ["O", 0.7734, 0.4684, 0.9519], ["O", 0.277, 0.2736, 0.4825], ["O", 0.9357, 0.6619, 0.6139], ["O", 0.1862, 0.7474, 0.5749], ["Ga", 0.0168, 0.2891, 0.892], ["Zr", 0.1222, 0.6181, 0.9009], ["Ga", 0.7726, 0.9436, 0.7837], ["Zr", 0.7585, 0.6331, 0.6095], ["Ga", 0.5488, 0.0183, 0.8364], ["O", 0.7096, 0.3287, 0.8733], ["O", 0.8124, 0.4473, 0.7361], ["O", 0.9326, 0.353, 0.6634], ["O", 0.2386, 0.1788, 0.7784], ["Ga", 0.184, 0.625, 0.7863], ["O", 0.2355, 0.7838, 0.6746], ["Ga", 0.4576, 0.8196, 0.7676], ["Ga", 0.156, 0.0545, 0.5731], ["O", 0.9253, 0.2139, 0.8467], ["Ga", 0.6471, 0.7141, 0.8426], ["O", 0.4306, 0.476, 0.4637], ["O", 0.0103, 0.2563, 0.7602], ["O", 0.7167, 0.9191, 0.7285], ["O", 0.4511, 0.3588, 0.6198], ["O", 0.5675, 0.2595, 0.9594], ["Ga", 0.0224, 0.7856, 0.5935], ["Zr", 0.6881, 0.5826, 0.7304], ["Ga", 0.8055, 0.4624, 0.8956], ["O", 0.0293, 0.7201, 0.844], ["O", 0.6558, 0.2648, 0.6559], ["O", 0.2802, 0.5654, 0.7367], ["O", 0.1461, 0.1985, 0.8684], ["Zr", 0.6188, 0.3069, 0.5857], ["O", 0.4704, 0.9605, 0.4741], ["Zr", 0.8829, 0.6353, 0.8081], ["O", 0.3212, 0.7449, 0.7968], ["Ga", 0.3843, 0.2536, 0.7938], ["O", 0.9817, 0.7878, 0.5336], ["O", 0.6222, 0.6224, 0.4455], ["O", 0.1687, 0.3506, 0.696], ["Zr", 0.7506, 0.9407, 0.9146], ["O", 0.0211, 0.7113, 0.946], ["Ga", 0.4148, 0.3669, 0.5052], ["O", 0.4739, 0.1734, 0.8329], ["O", 0.694, 0.4733, 0.5908], ["Zr", 0.6156, 0.9229, 0.5862], ["Ga", 0.5052, 0.3082, 0.6775], ["Ga", 0.4107, 0.4636, 0.7434], ["O", 0.7068, 0.67, 0.6709], ["O", 0.3066, 0.4404, 0.543], ["O", 0.8123, 0.2308, 0.4889], ["O", 0.382, 0.1631, 0.9143], ["O", 0.9614, 0.8655, 0.6808], ["O", 0.91, 0.9606, 0.888], ["Ga", 0.861, 0.1506, 0.5385], ["Zr", 0.5284, 0.2665, 0.8982], ["O", 0.4545, 0.7949, 0.9585], ["Zr", 0.1501, 0.3218, 0.5343], ["O", 0.8534, 0.6919, 0.7452], ["O", 0.1447, 0.0204, 0.7114], ["O", 0.2098, 0.5273, 0.9475], ["O", 0.5022, 0.824, 0.6368], ["Ga", 0.2663, 0.8334, 0.8421], ["O", 0.541, 0.102, 0.5901], ["O", 0.7021, 0.0339, 0.9659], ["O", 0.2207, 0.5538, 0.8418], ["O", 0.4406, 0.4145, 0.8885], ["O", 0.4138, 0.4248, 0.8005], ["O", 0.9823, 0.4571, 0.8874], ["O", 0.1271, 0.1257, 0.4456], ["O", 0.7954, 0.2272, 0.5873], ["O", 0.5473, 0.3036, 0.529], ["O", 0.1261, 0.1313, 0.988], ["Ga", 0.6092, 0.814, 0.6827], ["O", 0.3138, 0.5908, 0.6344], ["O", 0.6183, 0.6288, 0.9839], ["O", 0.2625, 0.7464, 0.8931], ["O", 0.3979, 0.9343, 0.8672], ["O", 0.6771, 0.6158, 0.7928], ["O", 0.8111, 0.8143, 0.8213], ["O", 0.8943, 0.0996, 0.6711], ["O", 0.0536, 0.4237, 0.4898], ["Ga", 0.8193, 0.236, 0.6473], ["O", 0.4465, 0.8532, 0.5595], ["Ga", 0.0487, 0.0164, 0.6609], ["Ga", 0.8173, 0.9571, 0.6848], ["Ga", 0.4482, 0.7831, 0.9015], ["Zr", 0.3314, 0.8019, 0.6154], ["O", 0.9468, 0.9939, 0.7935], ["O", 0.1476, 0.3984, 0.5975], ["Ga", 0.3819, 0.1268, 0.6088], ["Zr", 0.9888, 0.4162, 0.7291], ["O", 0.0414, 0.9536, 0.6044], ["O", 0.7632, 0.7893, 0.4782], ["O", 0.779, 0.9972, 0.5458], ["O", 0.1329, 0.6208, 0.4497], ["O", 0.543, 0.4643, 0.7075], ["O", 0.0327, 0.1739, 0.5478], ["O", 0.0544, 0.5808, 0.692], ["O", 0.3693, 0.9414, 0.7422], ["O", 0.3698, 0.376, 0.9857], ["Ga", 0.8562, 0.8843, 0.5107], ["O", 0.3908, 0.1716, 0.6663], ["Ga", 0.0866, 0.3191, 0.6434], ["O", 0.2876, 0.9801, 0.6123], ["O", 0.1508, 0.9588, 0.8414], ["O", 0.2081, 0.9622, 0.5245]]}, "structure_after_r2scan": {"lattice_angstrom": [[10.88, 0.0, 0.0], [0.0, 10.88, 0.0], [0.0, 0.0, 31.318]], "sites_fractional": [["Si", 0.0155, 0.0238, 0.4343], ["Si", 0.2306, 0.2225, 0.4338], ["Si", 0.04, 0.5005, 0.4426], ["Si", 0.2315, 0.7209, 0.4328], ["Si", 0.5267, 0.0167, 0.4323], ["Si", 0.7419, 0.2157, 0.4418], ["Si", 0.5189, 0.5209, 0.4285], ["Si", 0.7235, 0.7233, 0.4342], ["Si", 0.1325, 0.3721, 0.3916], ["Si", 0.38, 0.123, 0.3918], ["Si", 0.1233, 0.8721, 0.3937], ["Si", 0.3779, 0.6275, 0.3875], ["Si", 0.6355, 0.3671, 0.3961], ["Si", 0.8766, 0.1266, 0.3908], ["Si", 0.6291, 0.8709, 0.3898], ["Si", 0.8806, 0.6112, 0.399], ["Si", 0.0002, 0.253, 0.3476], ["Si", 0.2501, 0.9976, 0.3487], ["Si", 0.9962, 0.7444, 0.3505], ["Si", 0.2509, 0.4994, 0.3466], ["Si", 0.5035, 0.2529, 0.349], ["Si", 0.7522, 0.0, 0.3472], ["Si", 0.5003, 0.755, 0.3457], ["Si", 0.7541, 0.4961, 0.3503], ["Si", 0.125, 0.125, 0.304], ["Si", 0.375, 0.375, 0.304], ["Si", 0.125, 0.625, 0.304], ["Si", 0.375, 0.875, 0.304], ["Si", 0.625, 0.125, 0.304], ["Si", 0.875, 0.375, 0.304], ["Si", 0.625, 0.625, 0.304], ["Si", 0.875, 0.875, 0.304], ["Si", 0.0, 0.0, 0.2605], ["Si", 0.25, 0.25, 0.2605], ["Si", 0.0, 0.5, 0.2605], ["Si", 0.25, 0.75, 0.2605], ["Si", 0.5, 0.0, 0.2605], ["Si", 0.75, 0.25, 0.2605], ["Si", 0.5, 0.5, 0.2605], ["Si", 0.75, 0.75, 0.2605], ["Si", 0.125, 0.375, 0.2171], ["Si", 0.375, 0.125, 0.2171], ["Si", 0.125, 0.875, 0.2171], ["Si", 0.375, 0.625, 0.2171], ["Si", 0.625, 0.375, 0.2171], ["Si", 0.875, 0.125, 0.2171], ["Si", 0.625, 0.875, 0.2171], ["Si", 0.875, 0.625, 0.2171], ["Si", 0.0, 0.25, 0.1737], ["Si", 0.25, 0.0, 0.1737], ["Si", 0.0, 0.75, 0.1737], ["Si", 0.25, 0.5, 0.1737], ["Si", 0.5, 0.25, 0.1737], ["Si", 0.75, 0.0, 0.1737], ["Si", 0.5, 0.75, 0.1737], ["Si", 0.75, 0.5, 0.1737], ["Si", 0.125, 0.125, 0.1303], ["Si", 0.375, 0.375, 0.1303], ["Si", 0.125, 0.625, 0.1303], ["Si", 0.375, 0.875, 0.1303], ["Si", 0.625, 0.125, 0.1303], ["Si", 0.875, 0.375, 0.1303], ["Si", 0.625, 0.625, 0.1303], ["Si", 0.875, 0.875, 0.1303], ["Si", 0.0002, 0.0001, 0.0868], ["Si", 0.2488, 0.2503, 0.0847], ["Si", 0.9985, 0.5017, 0.0844], ["Si", 0.2456, 0.7515, 0.0846], ["Si", 0.4976, 0.0023, 0.0863], ["Si", 0.7491, 0.252, 0.0859], ["Si", 0.4954, 0.5051, 0.0876], ["Si", 0.7528, 0.7461, 0.0878], ["Si", 0.1202, 0.3761, 0.0396], ["Si", 0.3768, 0.1248, 0.0395], ["Si", 0.1152, 0.8733, 0.0398], ["Si", 0.3685, 0.6238, 0.0412], ["Si", 0.624, 0.3851, 0.0451], ["Si", 0.8791, 0.1274, 0.043], ["Si", 0.6216, 0.8672, 0.0471], ["Si", 0.8721, 0.6263, 0.0398], ["Si", 0.018, 0.2293, 0.9957], ["Si", 0.2227, 0.0198, 0.9997], ["Si", 0.9702, 0.7693, 0.9932], ["Si", 0.2645, 0.4803, 0.9957], ["Si", 0.4817, 0.2852, 0.0024], ["Si", 0.7663, 0.9755, 0.0086], ["Si", 0.5165, 0.7304, 0.0013], ["Si", 0.7221, 0.5251, 0.9978], ["O", 0.2476, 0.9643, 0.9518], ["O", 0.9668, 0.264, 0.9484], ["O", 0.5323, 0.7303, 0.7281], ["Zr", 0.2572, 0.06, 0.8991], ["O", 0.6316, 0.1148, 0.4474], ["O", 0.0256, 0.5391, 0.7822], ["O", 0.7037, 0.0875, 0.8067], ["Ga", 0.3037, 0.4489, 0.6019], ["O", 0.4819, 0.6593, 0.8625], ["Zr", 0.0634, 0.1488, 0.8089], ["O", 0.7782, 0.6014, 0.8636], ["Ga", 0.7634, 0.1856, 0.8501], ["Ga", 0.3575, 0.9085, 0.5103], ["O", 0.6295, 0.8182, 0.8928], ["O", 0.6906, 0.763, 0.574], ["O", 0.9467, 0.9909, 0.4789], ["Ga", 0.2188, 0.8767, 0.726], ["O", 0.2556, 0.1844, 0.5693], ["O", 0.8562, 0.8715, 0.9802], ["Ga", 0.9819, 0.89, 0.845], ["O", 0.2718, 0.7741, 0.482], ["Ga", 0.9831, 0.7305, 0.7141], ["Ga", 0.1356, 0.7987, 0.518], ["O", 0.1226, 0.1624, 0.6483], ["O", 0.6514, 0.082, 0.8846], ["O", 0.1098, 0.7681, 0.7535], ["Ga", 0.3836, 0.5222, 0.8515], ["O", 0.3973, 0.2897, 0.7333], ["Ga", 0.2109, 0.61, 0.6839], ["Zr", 0.2333, 0.187, 0.709], ["O", 0.6796, 0.921, 0.6476], ["O", 0.5671, 0.87, 0.8096], ["O", 0.775, 0.4727, 0.9535], ["O", 0.2684, 0.2738, 0.4829], ["O", 0.9252, 0.6635, 0.6132], ["O", 0.1736, 0.7435, 0.5736], ["Ga", 0.0205, 0.2944, 0.8948], ["Zr", 0.1199, 0.6196, 0.9037], ["Ga", 0.7855, 0.9524, 0.7851], ["Zr", 0.7492, 0.6287, 0.6089], ["Ga", 0.5509, 0.0197, 0.8381], ["O", 0.7114, 0.3305, 0.8756], ["O", 0.8056, 0.4469, 0.7395], ["O", 0.9189, 0.3522, 0.6653], ["O", 0.2373, 0.1785, 0.7797], ["Ga", 0.1791, 0.6288, 0.788], ["O", 0.2281, 0.7821, 0.6754], ["Ga", 0.4545, 0.8251, 0.7685], ["Ga", 0.1411, 0.0548, 0.5711], ["O", 0.927, 0.2194, 0.8497], ["Ga", 0.639, 0.7149, 0.8438], ["O", 0.428, 0.4813, 0.4664], ["O", 0.0117, 0.2611, 0.7623], ["O", 0.7218, 0.9252, 0.7331], ["O", 0.4407, 0.3619, 0.6214], ["O", 0.5677, 0.2623, 0.9609], ["Ga", 0.0101, 0.7869, 0.5914], ["Zr", 0.6843, 0.5842, 0.732], ["Ga", 0.8064, 0.4655, 0.8976], ["O", 0.0287, 0.7232, 0.8455], ["O", 0.6435, 0.2614, 0.6571], ["O", 0.2732, 0.5667, 0.7381], ["O", 0.1485, 0.2027, 0.8707], ["Zr", 0.606, 0.3028, 0.5865], ["O", 0.4708, 0.9693, 0.4771], ["Zr", 0.8799, 0.6417, 0.8098], ["O", 0.3163, 0.7497, 0.7977], ["Ga", 0.3838, 0.2529, 0.7944], ["O", 0.9729, 0.7914, 0.5321], ["O", 0.6173, 0.6224, 0.4461], ["O", 0.1587, 0.3563, 0.6958], ["Zr", 0.7487, 0.9395, 0.9168], ["O", 0.0185, 0.7146, 0.9473], ["Ga", 0.4044, 0.3664, 0.5049], ["O", 0.4756, 0.173, 0.8327], ["O", 0.6841, 0.4684, 0.5918], ["Zr", 0.6015, 0.9212, 0.5852], ["Ga", 0.4944, 0.3096, 0.6783], ["Ga", 0.4039, 0.465, 0.7446], ["O", 0.6975, 0.6643, 0.6705], ["O", 0.2958, 0.4371, 0.5436], ["O", 0.8011, 0.2363, 0.4892], ["O", 0.3856, 0.1612, 0.9153], ["O", 0.9507, 0.8658, 0.6806], ["O", 0.9077, 0.965, 0.8903], ["Ga", 0.8483, 0.1506, 0.5374], ["Zr", 0.5303, 0.2666, 0.9002], ["O", 0.4573, 0.797, 0.9602], ["Zr", 0.1381, 0.3235, 0.5329], ["O", 0.8485, 0.6905, 0.7456], ["O", 0.1378, 0.02, 0.711], ["O", 0.209, 0.5281, 0.9493], ["O", 0.4883, 0.8096, 0.6336], ["Ga", 0.2672, 0.8353, 0.8445], ["O", 0.5266, 0.0986, 0.5925], ["O", 0.6974, 0.0331, 0.9671], ["O", 0.2182, 0.5549, 0.8425], ["O", 0.4371, 0.4114, 0.8892], ["O", 0.41, 0.4245, 0.8015], ["O", 0.9836, 0.4622, 0.8893], ["O", 0.1224, 0.1248, 0.4472], ["O", 0.783, 0.2243, 0.5877], ["O", 0.5323, 0.2997, 0.531], ["O", 0.1304, 0.1332, 0.9853], ["Ga", 0.5909, 0.8013, 0.6791], ["O", 0.2991, 0.5882, 0.6345], ["O", 0.6189, 0.6298, 0.9848], ["O", 0.2618, 0.7466, 0.895], ["O", 0.3967, 0.9352, 0.8698], ["O", 0.67, 0.6232, 0.7936], ["O", 0.8153, 0.8194, 0.8219], ["O", 0.8805, 0.0958, 0.6695], ["O", 0.0439, 0.426, 0.4893], ["Ga", 0.8072, 0.2349, 0.6476], ["O", 0.4324, 0.8569, 0.5592], ["Ga", 0.0372, 0.0163, 0.6608], ["Ga", 0.8028, 0.9545, 0.685], ["Ga", 0.4452, 0.7834, 0.9037], ["Zr", 0.3151, 0.8003, 0.6142], ["O", 0.9546, 0.9998, 0.7966], ["O", 0.1339, 0.3974, 0.5974], ["Ga", 0.3663, 0.1229, 0.6099], ["Zr", 0.9816, 0.4191, 0.731], ["O", 0.0298, 0.9543, 0.6039], ["O", 0.7531, 0.7876, 0.479], ["O", 0.767, 0.9956, 0.546], ["O", 0.1273, 0.6238, 0.4517], ["O", 0.5372, 0.4658, 0.7094], ["O", 0.0201, 0.1754, 0.5477], ["O", 0.0458, 0.582, 0.6934], ["O", 0.3644, 0.9421, 0.7418], ["O", 0.3702, 0.3769, 0.9861], ["Ga", 0.8463, 0.8876, 0.509], ["O", 0.3754, 0.174, 0.6669], ["Ga", 0.0726, 0.3223, 0.6439], ["O", 0.2727, 0.9778, 0.6143], ["O", 0.1514, 0.9609, 0.8454], ["O", 0.1976, 0.9595, 0.5246]]}, "definitions": "The barrier for holes is the channel's valence edge less the insulator's, and that for electrons is the insulator's conduction edge less the channel's. By our own rule, the glass's valence edge passes over one filled level for every 20 anions, which in oxides usually puts it 0.2 to 0.7 eV under the highest, and with nitrogen can put it further. Its conduction edge passes over up to as many empty levels that are spread over fewer than ten atoms.", "run_times": ["r²SCAN and HSE06 on the channel's crystal in our DFT code (8 atoms): 26 s on 16 vCPUs (Intel Xeon).", "melt, quench and vibrations of the glass with PET-MAD, 6 runs (114 atoms): 2,698 to 2,878 s each on 4 vCPUs (AMD EPYC).", "r²SCAN relaxation of the glass in our DFT code, 6 runs (114 atoms): 90 to 799 s each on 16 vCPUs (AMD EPYC, Intel Xeon).", "levels of the glass in our DFT code, once with HSE06 and twice with dielectric-dependent PBE0, 6 runs (114 atoms): 331 to 737 s each on 16 vCPUs (AMD EPYC, Intel Xeon).", "melt and quench of the insulator on the channel with PET-MAD, 10 runs (226 atoms): 751 to 1,454 s each on 16 vCPUs (AMD EPYC, Intel Xeon).", "r²SCAN relaxation of the stack in our DFT code, 10 runs (226 atoms): 210 to 406 s each on 16 vCPUs (AMD EPYC, Intel Xeon)."]}